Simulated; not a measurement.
{"formula": "Pb2Nb2O3(SeO3)4", "space_group": "C2/c", "property": "relaxed structure and ground state", "method": {"name": "LAK", "program": "VASP 6.6.1", "in_general": "The crystal is relaxed with density functional theory in VASP, a plane-wave PAW code, using LAK, a meta-GGA functional, with spin. DFT starts from a learned potential's guess (PET-MAD or PET-OMat) where that lies near the starting structure, and from the starting structure too where the guess goes far. A few collinear magnetic orders are tried wherever a moment survives, and the relaxation keeps the starting symmetry unless such an order lowers it. All this is at 0 K, for perfectly ordered crystals, without zero-point energy, spin–orbit coupling, a Hubbard U or long-range dispersion forces. VASP gives the energies, forces and stresses, and our own optimiser moves the atoms and the cell, with the stress corrected for the finite cutoff.", "caveats": ["Spin–orbit coupling, which is left out, may narrow this gap. In our tests on 186 insulators with lead, pooled over methods from PBE and r²SCAN to hybrids and G₀W₀, it took 0.3 eV off the gap in the median, and up to 1.4."]}, "values": {"volume_Å3_per_atom": 16.13, "density_g_per_cm3": 5.18, "formation_energy_eV_per_atom": -1.659, "band_gap_eV": 3.14, "least_direct_gap_eV": 3.16, "magnetic_order": "none"}, "structure": {"cell": {"a": 26.774, "b": 7.112, "c": 7.817, "beta": 94.59}, "sites": [["Pb", "8f", 0.2022, 0.1108, 0.3126], ["Nb", "8f", 0.0708, 0.49, 0.233], ["Se", "8f", 0.0784, 0.0762, 0.5136], ["Se", "8f", 0.1887, 0.3919, 0.936], ["O", "4e", 0, 0.4961, 0.25], ["O", "8f", 0.0745, 0.2303, 0.686], ["O", "8f", 0.0752, 0.2227, 0.3367], ["O", "8f", 0.0745, 0.4219, 0.0159], ["O", "8f", 0.1391, 0.0186, 0.5308], ["O", "8f", 0.1482, 0.4936, 0.2871], ["O", "8f", 0.2165, 0.2362, 0.8109], ["O", "8f", 0.2341, 0.4385, 0.4499]], "relaxed_in": "LAK", "starting_structure": "a measured one from the Crystallography Open Database", "before_relaxation": {"space_group": "C2/c", "cell": {"a": 26.493, "b": 7.001, "c": 7.686, "beta": 94.5}, "sites": [["Pb", "8f", 0.2024, 0.1119, 0.3125], ["Nb", "8f", 0.071, 0.4913, 0.2371], ["Se", "8f", 0.0787, 0.0733, 0.5139], ["Se", "8f", 0.1888, 0.391, 0.938], ["O", "4e", 0, 0.4969, 0.25], ["O", "8f", 0.074, 0.2281, 0.6875], ["O", "8f", 0.0751, 0.2215, 0.3364], ["O", "8f", 0.0747, 0.4265, 0.0152], ["O", "8f", 0.1396, 0.0171, 0.532], ["O", "8f", 0.1481, 0.4935, 0.2856], ["O", "8f", 0.2171, 0.2339, 0.8131], ["O", "8f", 0.2345, 0.4374, 0.4517]]}}, "measured": ["Measured at an unlisted temperature: a = 26.493 Å, b = 7.001 Å, c = 7.686 Å and β = 94.50° (Li et al., Inorganic Chemistry, 2010; COD 4315915). The relaxed volume is 4.4% larger. In the measured cell, the relaxed fractional coordinates put every atom within 0.04 Å of its measured place."], "notes_on_the_results": {"notes": ["Relaxed Pb₂Nb₂O₃(SeO₃)₄: space group C2/c, 46 atoms in the primitive cell, 16.13 Å³ per atom, 5.18 g/cm³", "Neighbours: Pb has 6 O at 2.44 to 2.82 Å [2 more O at 3.03 to 3.08 Å]. Nb has 6 O at 1.78 to 2.29 Å [NbO₆ octahedron, uneven bonds, angles 81 to 102°]. Se1 and Se2 have 3 O at 1.67 to 1.75 Å [SeO₃ trigonal pyramid]. O1 has 2 Nb at 1.91 Å (177° apart). O2, O3 and O6 have 1 Se at 1.73 to 1.75 Å and 1 Nb at 2.03 to 2.08 Å (Se–O–Nb 135 to 150°). O4 has 2 Nb at 1.78 and 2.29 Å (148° apart). O5, O7 and O8 have 1 Se at 1.67 to 1.71 Å and 2 Pb at 2.44 to 2.82 Å. The shortest Nb–Nb distance is 3.82 Å.", "Formation energy: −1.659 eV per atom, from fcc Pb (space group Fm-3m), bcc Nb (space group Im-3m), trigonal Se (space group P3_121) and O₂ molecules.", "Magnetism: no moments survive from a start with parallel spins.", "Band gap (LAK): 3.14 eV, indirect, from a point near k = (0.5, 0.39, −0.11) to a point near k = (0.1, 0.18, 0.02). At their nearest, the two edges' k-points lie 0.23 Å⁻¹ apart. The least direct gap is 3.16 eV, at a point near k = (0, 0.27, 0). Spin–orbit coupling, which is left out, may narrow this gap. In our tests on 186 insulators with lead, pooled over methods from PBE and r²SCAN to hybrids and G₀W₀, it took 0.3 eV off the gap in the median, and up to 1.4. Here k is in the reciprocal axes of the conventional cell."]}, "run_times": {"this_calculation": ["The learned potential PET-MAD, first guess at the structure, which DFT may not use (46 atoms): 17 s on 4 vCPUs (AMD EPYC).", "VASP, LAK single point, 2 runs (46 atoms): 6.0 min (9 k-points, spin-polarised, light settings) and 20 min (36 k-points) on 16 vCPUs.", "The learned potential PET-OMat, finite-difference Hessian to precondition DFT's relaxation (46 atoms): 16 s on 4 vCPUs (AMD EPYC).", "VASP, LAK relaxation (46 atoms, 9 k-points, 7 steps): 30 min on 16 vCPUs (AMD EPYC).", "VASP, LAK single point with band energies (46 atoms, 15 k-points, bands at 102 k-points): 70 min on 16 vCPUs (AMD EPYC).", "Together these used 34 vCPU-hours."]}}